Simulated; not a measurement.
{"formula": "MgMn2Pd9", "space_group": "P4/mmm", "property": "altermagnetism and spin splitting", "method": {"name": "r²SCAN", "program": "dft", "known_error": "Its classing of a given order agreed with a second analysis for all 137 antiferromagnets in our tests, so it is as sure as the calculated order and structure."}, "notes": ["The remaining notes are on the crystal's structure and ground state.", "r²SCAN can give a metal moments that are too large, or that the real one lacks, and can choose the wrong order."], "values": {"is_altermagnet": false, "largest_spin_moment_within_a_sphere_μB": 4.18}, "structure": {"cell": {"a": 3.908, "c": 11.756}, "sites": [["Mg", "1a", 0, 0, 0], ["Mn", "2g", 0, 0, 0.334], ["Pd", "1c", 0.5, 0.5, 0], ["Pd", "2e", 0, 0.5, 0.5], ["Pd", "2h", 0.5, 0.5, 0.3348], ["Pd", "4i", 0, 0.5, 0.1692]], "relaxed_in": "r²SCAN", "starting_structure": "a calculated one from the Alexandria database"}, "ground_state": {"method": "r²SCAN", "program": "dft", "energy_above_hull_meV_per_atom": 4, "magnetic_order": "antiferromagnetic"}, "notes_on_the_results": {"notes": ["In the calculated order, spins are parallel out to 7.82 Å, and opposed in all of the Mn–Mn pairs at 7.85 Å and in none at 8.74 Å. The real crystal's pattern can be another.", "It isn't an altermagnet, since a translation takes one spin's atoms to the other's, which makes the two spins' bands the same at every k-point. None of the orders that were searched is one."]}}